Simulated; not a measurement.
{"formula": "CaAgGa", "space_group": "P-6m2", "property": "Bader charges", "method": {"name": "r²SCAN, with Bader's analysis of the density", "program": "our DFT code", "known_error": "In our tests on over 100 crystals, our DFT code's and VASP's mean charges of an element differed by 0.01 e in the median, and by about 0.3 e at most, in perchlorates, where our DFT code's match a calculation with all the electrons."}, "notes": ["A Bader charge is not an oxidation state: in a salt it's usually smaller, and in an alloy it also counts how the atoms share the space.", "Our own script averages the atoms' charges, and gives any maximum of the density on a bond between two like atoms of a non-metal or metalloid to those atoms.", "Electrons between the atoms, as in an electride, count as an atom's unless the density has a maximum there."], "caution": "The crystal's structure or ground state is in some doubt; see the notes after the results.", "structure": {"cell": {"a": 4.6, "c": 3.637}, "sites": [["Ca", "1a", 0, 0, 0], ["Ag", "1d", "1/3", "2/3", 0.5], ["Ga", "1f", "2/3", "1/3", 0.5]], "relaxed_in": "r²SCAN", "starting_structure": "a calculated one from the Alexandria database"}, "values": {"mean_charges_e": {"Ca": 1.39, "Ag": -0.84, "Ga": -0.55}, "mean_basin_volumes_Å3": {"Ca": 14.2, "Ag": 27.2, "Ga": 25.2}}, "ground_state": {"method": "r²SCAN", "program": "our DFT code", "energy_above_hull_meV_per_atom": 46, "magnetic_order": "none"}, "repeats": [{"of": "Bader's analysis", "report": ["The program critic2 divided VASP's r²SCAN density of our DFT code's structure among the atoms by Bader's method.", "Bader charges, in e, as each element's mean: Ca +1.38, Ag −0.84 and Ga −0.54."]}], "notes_on_the_results": {"notes": ["The remaining notes are on the crystal's structure and ground state.", "The crystal lies 46 meV per atom above another structure of this formula, one built by analogy with a form of CeAgGa, in space group Imm2."]}, "run_times": {"this_property": ["Our DFT code, r²SCAN single point with Bader charges (3 atoms, 4,050 k-points): 27 s on 4 vCPUs (Intel Xeon)."]}}